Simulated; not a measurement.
{"formula": "GeSi", "space_group": "F-43m", "property": "point defect", "of": {"defect": "Ag on Ge's site"}, "method": {"name": "DD-RSH-CAM supercell at one k-point, with the atoms relaxed from where r²SCAN left them after a search in PBEsol, and corrected for its size, with r²SCAN's changes of energy in a larger supercell of 128 atoms", "program": "VASP 6.6.1, with our DFT code for the band gap and the permittivities, our DFT code for the step to the valence-band top, and pydefect 0.10.1 for the correction", "known_error": "Only four levels of V to Ni in semiconductors were checked, which were 0.5 eV from measured ones on average and up to 1.2; those tests had no larger supercell, no relaxation in the hybrid and no 4d or 5d guest. This method failed a later check on impurities of many sorts, though it would have passed without the cases in Ge. It missed 6 of 24 measured levels, and we allowed at most a fifth. With each missed one put at a band edge, it was off by 19% of the gap on average, and a guess of mid-gap by 28%. That leaves out 82 more, which it hadn't settled or hadn't been run for. Of the 17 in hosts other than Ge it missed 3, and was off by 14%, against that guess's 25%. Any check of this hybrid's levels against measurement, here or in the notes, used r²SCAN's step from the supercell's highest filled level to the valence-band top. None was repeated with the hybrid's own step, which is used here. That step is calculated in our DFT code, and is taken to be the same in VASP."}, "notes": ["Only the nearest neighbours are listed, so longer bonds may be left out."], "caution": "Some of these results are doubtful; see the notes after them.", "structure": {"cell": {"a": 5.545}, "sites": [["Ge", "4a", 0, 0, 0], ["Si", "4c", 0.25, 0.25, 0.25]], "relaxed_in": "r²SCAN", "starting_structure": "a calculated one from the Materials Project"}, "values": {"host_band_gap_eV": 1.01, "stable_charges": null, "transition_levels": [{"charges": "+1/0", "above_valence_band_eV": null, "below_conduction_band_eV": null}, {"charges": "0/-1", "above_valence_band_eV": null, "below_conduction_band_eV": null}, {"charges": "-1/-2", "above_valence_band_eV": 0.96, "below_conduction_band_eV": 0.04}]}, "ground_state": {"method": "r²SCAN", "program": "our DFT code", "energy_above_hull_meV_per_atom": 13, "magnetic_order": "none"}, "notes_on_the_results": {"notes": ["Charges from +1 to −3 were calculated, in a supercell of 54 atoms whose images lie 11.8 Å apart. There, at one mean-value k-point, away from Γ, VASP relaxed 16 defect structures with PBEsol, and then, with r²SCAN, the best at each charge that the defect held. A relaxation stops, often at its first step in the second functional, once it is predicted to gain under 4 meV more in the first or 8 meV in the second, and that gain is counted. One that runs out of steps may have up to 50 meV left. The size correction (after Kumagai and Oba) uses a static permittivity of 13.0.", "VASP then relaxed the perfect cell and six of the defect's structures in DD-RSH-CAM, on the same lattice. The perfect cell's atoms hardly moved. The valence-band top is the perfect cell's highest level, moved by DD-RSH-CAM's own step from its k-point to the true top, and the gap of 1.0 eV is DD-RSH-CAM's by our DFT code. The step from the perfect cell's highest filled level to the valence-band top is 0.23 eV, by two DD-RSH-CAM runs in our DFT code on r²SCAN's structures: the perfect supercell at its one k-point, and the crystal's own cell on a k-mesh. Having only one k-point shifts that level, usually downwards through the exact exchange, and counting the step from it cancels that error. DD-RSH-CAM's share of exact exchange falls from 100% at short range to 8% at long range, which is the inverse of the crystal's electronic permittivity, and is half way between at 0.4 Å.", "With r²SCAN, VASP also relaxed the states that are stable or nearly so in a larger supercell, of 128 atoms whose images lie 15.7 Å apart, and corrected them likewise. That changed their energies by +0.15 eV at +1, +0.21 eV at −1 and +0.06 eV at −2. DD-RSH-CAM wasn't run in that cell, and its energies at those charges are given the same changes. A still larger cell might move a level by up to as much again, either way.", "Not every state passed its checks in the larger supercell: at a charge of 0, not every run there finished and came to rest (in the form with the hole trapped). So that cell gives no settled energy at a charge of 0. Any figure for that charge is only rough, and takes its change from the nearest states that passed, as +0.19 eV at 0. That leaves the list of stable charges and the levels (+1/0) and (0/−1) unsettled.", "As the Fermi level rises through the gap, the defect's charge seems to go from +1 to 0, then −1, then −2. (+1/0) isn't settled, and came out 0.28 eV above the valence-band top and 0.73 eV below the conduction-band bottom. (0/−1) isn't settled, and came out 0.56 eV above the valence-band top and 0.45 eV below the conduction-band bottom. (−1/−2) lies 0.96 eV above the valence-band top and 0.04 eV below the conduction-band bottom.", "At a charge of −2, with one unpaired electron and 59% of the atoms' spin on one Ag and two Si, it has 4 Si at 2.36 to 2.40 Å, where Ge had 4 Si at 2.40 Å. At a charge of −1, it has 4 Si at 2.38 to 2.43 Å, where Ge had 4 Si at 2.40 Å. At a charge of 0, with one unpaired electron and 55% of the atoms' spin on one Ag and three Si, it has 4 Si at 2.41 to 2.50 Å, where Ge had 4 Si at 2.40 Å. At a charge of +1, it has 4 Si at 2.42 to 2.57 Å, where Ge had 4 Si at 2.40 Å.", "The defect's own relaxation in DD-RSH-CAM gained 0.04 eV at +1, 0.03 eV at 0, 0.02 eV at −1, 0.01 eV at −2 and 0.03 eV at −3.", "No figures are given for its capture of a hole at a charge of −1, since the larger supercell changed the energies of the two charges very unequally, but the atoms' relaxation between them was calculated only in the smaller one.", "Where Ag has a partly filled d or f shell, its levels are less sure, since its starting structures and spins come from semilocal functionals, and a hybrid too can misplace such a shell. That near the conduction-band bottom, and at so high a charge, (−1/−2) may not lie in the gap at all, given the error of the correction for the cell's size.", "Another form of this crystal is 5 meV per atom lower, so this one may be unstable to a distortion that this supercell can't hold.", "The remaining notes are on the crystal's structure and ground state.", "At its size, the gap in r²SCAN is typically 20 to 40% too narrow, by our tests, and can be under half the real one."]}, "run_times": {"this_property": ["Our DFT code, r²SCAN DFPT permittivity and Born charges with their ground state (2 atoms, 7×7×7 k-mesh, 10×10×10 k-mesh for the density and further k-points of its own for the field's response): 20 s on 4 vCPUs (Intel Xeon Platinum 8488C).", "Our DFT code, RPA@r²SCAN dielectric matrix at one q-point with its ground state (2 atoms, 2×2×2 k-mesh, 383 empty bands, 150 eV screening cutoff): 2 s on 4 vCPUs (AMD EPYC).", "Our DFT code, DD-RSH-CAM single point (2 atoms, 7×7×7 k-mesh): 4 s on 16 vCPUs (AMD EPYC).", "Our DFT code, DD-RSH-CAM's screened stand-in single point with band energies (2 atoms, 7×7×7 k-mesh, bands at 3 k-points): 7 s on 16 vCPUs (AMD EPYC).", "Our DFT code, r²SCAN single point (2 atoms, 6×6×6 k-mesh): 2 s on 4 vCPUs (AMD EPYC 9R05).", "Our DFT code, HSE06 single point with band energies (2 atoms, 7×7×7 k-mesh, bands at 3 k-points): 6 s on 16 vCPUs (AMD EPYC).", "Our DFT code, r²SCAN single point with band energies (2 atoms, 432 k-points, bands at 4 k-points): 3 s on 4 vCPUs (Intel Xeon 6975P-C).", "Our DFT code, r²SCAN DFPT Γ-point phonons, permittivity and Born charges with their ground state (2 atoms, 7×7×7 k-mesh, 10×10×10 k-mesh for the density and further k-points of its own for the field's response): 12 s on 4 vCPUs (Intel Xeon 6975P-C).", "pydefect, finite-size charge corrections, 31 runs: 2 to 3 s each on 4 vCPUs, summing to 82 s.", "Our DFT code, DD-RSH-CAM single point of the perfect supercell for the step to the valence-band top (54 atoms, 1 k-point): 11 s on 16 vCPUs (Intel Xeon).", "Our DFT code, DD-RSH-CAM single point with band edges for the step to the valence-band top (2 atoms, 576 k-points): 10 s on 16 vCPUs (Intel Xeon).", "Its runs, timed or not, include those on the perfect crystal, and the semilocal search for the defect's structures."]}}